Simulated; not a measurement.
{"what": "The least recoil energy that knocks AlBr off a surface, as in sputtering and in the ion step of plasma atomic layer etching", "surface": "bare Al(110), then modified (added Br: 6 in the cell, or 6.7 per nm²)", "kick": "It's given to the group AlBr, led by its Al, with ligands that it shared with its neighbours, along the outward normal. All its atoms get the same velocity, whereas a real collision usually hits one. Of a recoil of the Al alone, only 25% would be the motion of the group as a whole, so its threshold could be quite different.", "series": "Other records change the material, its ending, the modifier, its coverage, the kicked atoms or the angle.", "method": "Born–Oppenheimer molecular dynamics in plane-wave PAW DFT, with r²SCAN in VASP, a cutoff of 400 eV and no dipole correction. It has a shifted 2×2 mesh, Gaussian smearing of 0.2 eV, whose free energy it follows, and the PAW files Al and Br.", "search": "The kicked atoms are given one common velocity, and the rest start still, at 0 K. Velocity Verlet moves them on VASP's forces, with no thermostat and a time step that keeps each move under about 0.1 Å. As bonds stretch, the electrons are solved again from spin-polarised starts, and a lower state is taken. A trial near the threshold then goes back to about where that state became the lower. The energy that it still gains is added to the outward motion of the kicked atoms and their ligands. A trial ends once the leading atom has turned back, or has come clear, with whatever it carries, by 2.5 Å more than the covalent radii's sum and at least 4 Å, or by 0.8 Å less once it's over the whole slab and pulled by under 0.2 eV/Å. One that does neither in 1.6 ps or 700 steps, or that nears the slab's next image, counts as not leaving. One that is clear counts as leaving if it has energy to spare. That is its kinetic energy along the normal, less the binding that remains and the numerical drift of the total energy, of which a hot molecule, or one with atoms that weren't kicked, is charged only its rise's share. The binding comes from the slab and the fragment calculated apart, each neutral and as it stands. Kicks are tried until one that takes it off and one that doesn't lie within 6%. That assumes that a stronger kick never does less, which can fail where the atom runs into others or can take them with it. Where that seemed likely, a weaker kick was tried too.", "limits": "This is one site and one direction, and counts only the first flight. What leaves is taken to be neutral, and the electrons stay in their lowest state that was found. Their total spin is free to change, which a real flight may be too quick for, and would then cost more. There are no vibrations, which would spread the threshold, and no spin–orbit coupling, which would lower it for a heavy open-shell atom. It isn't the ion energy at which sputtering begins, since an ion passes on only part of its energy, and that has to be turned outwards.", "check_against_measurements": "Three thresholds in r²SCAN were checked against electron-beam damage. A threshold's largest part is the energy to free an atom, which was checked by 24 elements' cohesive energies, without zero-point or spin–orbit terms. In r²SCAN those are a mean of 0.36 eV (6%) off, and the differences between elements 0.51 eV (25%), of which 94% have the right sign. The three thresholds meet the marks that were set beforehand, but those differences miss theirs, of 20%, so a comparison between elemental solids is rough. Al's own cohesive energy is 3.61 eV, 6.5% over the measured one (Kittel, 2005). Its bonds to other elements weren't checked.", "slab": "Al₆₄Br₆, over 90 Å². The slab was cut from the bulk crystal, with 8 atomic layers. The lowest 3 are held at the bulk's places. The modified layer is the lowest, in r²SCAN+rVV10 in our DFT code, of those that learned potentials proposed after 6,668 trial structures. A plasma leaves a layer that is less ordered, and often thicker. Its lattice is r²SCAN+rVV10's, from our DFT code. Its free atoms were relaxed in r²SCAN in VASP, to a largest force of 0.04 eV/Å.", "threshold_in_r²SCAN": {"eV": 3.49, "between_eV": [3.461, 3.651], "found": "where the spare energy vanishes, by interpolation", "the_Al_leaves_just_above_it_as": "AlBr", "ratio_to_the_frozen_removal_energy": 1.21}, "the_kicked_atoms": {"about": "In r²SCAN, before the kick. Bonds are judged by distance, up to 1.25 times the covalent radii's sum, but none is counted between a compound's cations, and only one for an H on a non-metal. Bader's charges scatter by about 0.1 e between like atoms.", "kicked_mass_Da": 106.9, "depth_of_the_Al_under_the_highest_atom_Å": 2.24, "bonds_to_the_rest_Å": {"Al–Al": [2.82, 2.82, 2.82, 2.82, 2.87, 2.87, 2.94], "Al–Br": [2.65], "Br–Al": [2.41]}, "bonds_within_the_group_Å": {"Al–Br": [2.65]}, "in_the_way": "Going straight, a kicked Al would pass 1.79 Å from Br 66. They're 2.65 Å apart at rest, and their covalent radii sum to 2.41. So it probably has to squeeze past, and the threshold may not be a measure of its bonds alone.", "Bader_charges_e": {"the_kicked_Al": 0.6, "the_whole_group": -0.19, "mean_of_the_atoms_that_hold_it": {"Al": 0.14, "Br": -0.79}}}, "frozen_removal_energy": {"about": "The energy to take the kicked atoms far away with every atom frozen, theirs and the slab's, as single points on the r²SCAN structure. The slab and the free atoms are each neutral, and each the lowest that a few starting spins led to. The other methods start from r²SCAN's electronic states, and only rVV10 has long-range dispersion. Nothing relaxes, so it's more than a desorption energy.", "eV": {"r²SCAN": 2.89, "r²SCAN+rVV10": 3.23, "PBEsol": 3.07, "RPBE": 1.96}, "the_methods": "agree that it costs energy", "spread_eV": 1.27, "spread_%_of_r²SCAN's": 43.9, "moments_in_r²SCAN_μB": {"free AlBr": 0, "the slab that is left": 0.06}}, "trials_in_r²SCAN": [{"kick_eV": 3.461, "outcome": "AlBr comes clear, but would fall back", "after_fs": 396, "steps_calculated": 104, "highest_rise_of_the_group's_centre_Å": 4.54, "kinetic_energy_along_the_normal_eV": 0.07, "binding_that_remains_eV": 0.13, "spare_eV": -0.04, "drift_of_the_total_energy_%_of_the_kick": -0.4}, {"kick_eV": 3.651, "outcome": "AlBr leaves", "after_fs": 328, "steps_calculated": 87, "highest_rise_of_the_group's_centre_Å": 4.69, "kinetic_energy_along_the_normal_eV": 0.32, "binding_that_remains_eV": 0.13, "spare_eV": 0.21, "drift_of_the_total_energy_%_of_the_kick": -0.6}, {"kick_eV": 4.343, "outcome": "AlBr leaves", "after_fs": 259, "steps_calculated": 72, "highest_rise_of_the_group's_centre_Å": 4.96, "kinetic_energy_along_the_normal_eV": 1.21, "binding_that_remains_eV": 0.08, "spare_eV": 1.14, "drift_of_the_total_energy_%_of_the_kick": -0.4}], "the_slowest_flight_that_left": {"about": "In r²SCAN, after the kick of 3.651 eV. The rise, the kinetic energy and the pull are along the normal, for the centre of mass of the kicked atoms with any ligands that hung on them, less any that have broken away. Their moment is that within the PAW spheres, which hold only part of it.", "columns": ["fs", "rise_Å", "kinetic_energy_eV", "the_cell's_potential_energy_eV", "pull_back_eV_per_Å", "moment_μB"], "rows": [[22.71, 0.56, 2.86, 0.68, 2.26, 0.0], [46.06, 1.04, 1.95, 1.07, 1.07, 0.0], [71.76, 1.51, 1.86, 1.31, -0.2, 0.0], [102.48, 2.07, 1.76, 1.5, 0.47, 0.0], [129.75, 2.54, 1.53, 1.73, 0.47, 0.0], [160.92, 3.03, 1.22, 1.85, 0.81, 0.0], [195.98, 3.5, 0.8, 2.24, 0.83, 0.0], [246.62, 4.03, 0.46, 2.71, 0.45, 0.0], [305.06, 4.51, 0.33, 2.67, 0.11, 0.0]], "hardest_pull_eV_per_Å": 2.31, "at_a_rise_of_Å": 0.65, "as_AlBr_comes_clear": {"angle_from_the_normal_deg": 16, "kinetic_energy_of_its_sideways_motion_eV": 0.03, "kinetic_energy_of_its_rotation_and_vibration_eV": 0.02, "kinetic_energy_of_the_slab_eV": 0.44, "largest_move_of_an_atom_of_the_slab_Å": 0.61}}, "tests_of_the_method": {"The frozen removal energy in r²SCAN on a shifted 3×4 mesh": {"eV": 2.82, "difference_eV": -0.07, "difference_%": -2.3}}, "structure": {"about": "In Å, with atoms counted from 0.", "cell": [[11.281, 0.0, 0.0], [0.0, 7.977, 0.0], [0.0, 0.0, 26.2]], "symbols": ["Al", "Al", "Al", "Al", "Al", "Al", "Al", "Al", "Al", "Al", "Al", "Al", "Al", "Al", "Al", "Al", "Al", "Al", "Al", "Al", "Al", "Al", "Al", "Al", "Al", "Al", "Al", "Al", "Al", "Al", "Al", "Al", "Al", "Al", "Al", "Al", "Al", "Al", "Al", "Al", "Al", "Al", "Al", "Al", "Al", "Al", "Al", "Al", "Al", "Al", "Al", "Al", "Al", "Al", "Al", "Al", "Al", "Al", "Al", "Al", "Al", "Al", "Al", "Al", "Br", "Br", "Br", "Br", "Br", "Br"], "positions": [[1.41, 1.994, 2.0], [1.41, 5.983, 2.0], [4.23, 1.994, 2.0], [4.23, 5.983, 2.0], [7.051, 1.994, 2.0], [7.051, 5.983, 2.0], [9.871, 1.994, 2.0], [9.871, 5.983, 2.0], [2.82, 3.988, 3.41], [2.82, 0.0, 3.41], [5.64, 3.988, 3.41], [5.64, 0.0, 3.41], [8.461, 3.988, 3.41], [8.461, 0.0, 3.41], [0.0, 3.988, 3.41], [0.0, 0.0, 3.41], [4.23, 5.983, 4.82], [4.23, 1.994, 4.82], [7.051, 5.983, 4.82], [7.051, 1.994, 4.82], [9.871, 5.983, 4.82], [9.871, 1.994, 4.82], [1.41, 5.983, 4.82], [1.41, 1.994, 4.82], [5.641, 0.0, 6.237], [5.641, 3.988, 6.234], [8.473, 0.0, 6.233], [8.448, 3.988, 6.233], [0.0, 0.0, 6.234], [0.0, 3.988, 6.237], [2.808, 0.0, 6.233], [2.833, 3.988, 6.233], [7.049, 2.002, 7.701], [7.049, 5.974, 7.701], [9.873, 1.986, 7.701], [9.873, 5.99, 7.701], [1.408, 1.986, 7.701], [1.408, 5.99, 7.701], [4.233, 2.002, 7.701], [4.233, 5.974, 7.701], [8.479, 3.988, 9.088], [8.444, 0.0, 9.088], [0.0, 3.988, 9.101], [0.0, 0.0, 9.131], [2.803, 3.988, 9.088], [2.838, 0.0, 9.088], [5.641, 3.988, 9.13], [5.641, 0.0, 9.101], [9.889, 5.972, 10.603], [9.888, 2.006, 10.604], [1.394, 5.972, 10.602], [1.394, 2.006, 10.604], [4.248, 5.995, 10.602], [4.248, 1.983, 10.604], [7.034, 5.994, 10.602], [7.034, 1.983, 10.604], [0.0, 0.0, 11.963], [0.001, 3.99, 12.043], [2.78, 0.0, 11.842], [2.861, 3.989, 11.841], [5.641, -0.001, 12.043], [5.641, 3.99, 11.962], [8.502, 0.0, 11.842], [8.421, 3.989, 11.842], [7.429, -0.002, 13.999], [3.855, 0.0, 13.999], [1.789, 3.996, 14.0], [-1.785, 3.995, 14.0], [0.004, 0.005, 14.279], [5.638, 3.999, 14.278]], "held_atoms": [0, 1, 2, 3, 4, 5, 6, 7, 8, 9, 10, 11, 12, 13, 14, 15, 16, 17, 18, 19, 20, 21, 22, 23], "kicked_atoms": [57, 67], "direction_of_the_kick": [0, 0, 1], "moves_of_over_0.2_Å_by_the_end_of_the_trial_at_3.651_eV": {"Al 52": [-0.02, -0.05, 0.24], "Al 53": [-0.02, 0.05, 0.24], "Al 56": [0.07, 0.0, 0.19], "Al 57": [-1.92, 0.0, 4.52], "Al 59": [-0.08, 0.0, 0.27], "Al 61": [0.02, 0.0, 0.32], "Br 66": [-0.57, -0.01, -0.22], "Br 67": [1.02, -0.01, 4.75], "Br 69": [0.11, 0.0, 0.32]}}, "run_times": ["r²SCAN relaxation in VASP (70 atoms): 1,048 s on 32 vCPUs (AMD EPYC).", "single point in VASP (r²SCAN), 7 runs (68 to 70 atoms): 174 to 981 s each on 32 vCPUs (AMD EPYC, Intel Xeon).", "single points of a free atom or molecule in VASP, in several spin states (r²SCAN), 4 runs (2 atoms): 47 to 82 s each on 16 vCPUs (AMD EPYC, Intel Xeon).", "a leg of a r²SCAN trajectory in VASP, 5 runs (70 atoms): 286 to 5,813 s each on 32 vCPUs (AMD EPYC, Intel Xeon).", "single points in VASP (r²SCAN, r²SCAN+rVV10, PBEsol, RPBE), 2 runs (68 to 70 atoms): 182 to 273 s each on 32 vCPUs (AMD EPYC, Intel Xeon).", "single points of a free atom or molecule in VASP, in several spin states (r²SCAN, r²SCAN+rVV10, PBEsol, RPBE) (2 atoms): 91 s on 16 vCPUs (Intel Xeon).", "r²SCAN single point in VASP, with Bader's charges by critic2 (70 atoms): 216 s on 32 vCPUs (AMD EPYC)."]}